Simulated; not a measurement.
{"formula": "La4Pd2Sn5", "space_group": "C2/m", "property": "relaxed structure and formation energy", "method": {"name": "r²SCAN", "program": "dft", "known_error": "On alloys and other crystals with few anions or none in our tests, it missed measured formation enthalpies by 0.05 eV per atom and volumes by 1.5% on average. Its competing phases and elements may have used any of our builds. Put on one zero, their energies agreed within 0.13 meV per atom in nine of ten, but about one magnetic run in fifty ended in another state."}, "notes": ["A learned potential took the relaxation's first steps, and DFT finished it. No distortion of lower symmetry was looked for, except any that an order of spins or orbitals brings, so the crystal may be unstable against one.", "The values with spin–orbit coupling rest on a further run, with no atom moved. All the others leave it out.", "The hull is built from a list of measured and predicted phases of these elements, in the same method. Most of those were relaxed by a learned potential and then loosely by DFT, which in a few left the potential's cell as it was.", "In our tests the cohesive energies of 22 transition metals missed by 0.4 eV per atom on average, and a compound carries its elements' errors in proportion.", "The states at the Fermi level are averaged over about 0.1 eV.", "A label such as La1 counts that element's sites, in the structure's order.", "The formation energy is relative to double hcp La, fcc Pd (ferromagnetic in r²SCAN, unlike the real metal; the moments lower that metal by about 10 meV per Pd atom) and grey Sn.", "Our list of phases has no other structure of this formula, so none was compared.", "r²SCAN puts grey tin, the reference for Sn, about 0.1 eV per atom too far below white tin, the metal (against the real difference in Mehl et al., arXiv:2010.07168). So a metal's formation energy can be about 0.1 eV too high for each Sn atom, as our fit to measured intermetallics also finds, with a wide scatter. That changes its energy above the hull only where elemental Sn is a competing phase."], "values": {"formation_energy_eV_per_atom": -0.923, "energy_above_hull_meV_per_atom": 0, "cohesive_energy_eV_per_atom": 4.58, "band_gap_eV": 0.0, "states_at_fermi_level_per_eV_per_atom": 0.5, "unenhanced_sommerfeld_coefficient_mJ_per_K2_per_mol_of_atoms": 1.18, "density_g_per_cm3": 7.47, "volume_Å3_per_atom": 27.53, "magnetic_order": "none", "formation_energy_with_spin_orbit_eV_per_atom": -0.924, "band_gap_with_spin_orbit_eV": 0.0, "states_at_fermi_level_with_spin_orbit_per_eV_per_atom": 0.5, "dimensions_of_bonding": 3, "is_polar": false, "nearest_neighbours_Å": {"Pd–Sn": 2.73, "La–Sn": 3.25}, "neighbours": {"La1": "8 Sn at 3.25 to 3.78 Å, 3 Pd (2 at 3.31 and 1 at 3.65 Å) and 4 La (1 at 4.01, 2 at 4.10 and 1 at 4.14 Å)", "La2": "7 Sn at 3.31 to 3.56 Å, 2 Pd at 3.34 Å and 3 La (1 at 4.01 and 2 at 4.10 Å)", "Pd": "5 Sn at 2.73 to 2.79 Å and 4 La (2 at 3.31 and 2 at 3.34 Å)", "Sn1": "2 Pd at 2.73 Å (180° apart), 4 Sn at 3.30 Å and 6 La (4 at 3.46 and 2 at 3.78 Å)", "Sn2": "3 Pd (2 at 2.77 and 1 at 2.79 Å), 5 La at 3.25 to 3.56 Å and 2 Sn at 3.30 Å", "Sn3": "1 Pd at 2.74 Å, 1 Sn at 3.02 Å and 7 La (2 at 3.36, 3 at 3.44 and 2 at 3.51 Å)"}, "lowest_mixture_of_other_formulas": [{"formula": "LaPdSn", "space_group": "P-62m", "share_of_atoms": 0.545, "formation_energy_eV_per_atom": -0.985, "structure_is_from": "the Materials Project"}, {"formula": "La2Sn3", "space_group": "P-1", "share_of_atoms": 0.455, "formation_energy_eV_per_atom": -0.837, "structure_is_from": "the Materials Project"}], "energy_above_that_mixture_meV_per_atom": -5}, "structure": {"cell": {"a": 14.734, "b": 4.703, "c": 11.284, "beta": 129.23}, "sites": [["La", "4i", 0.0647, 0, 0.7249], ["La", "4i", 0.3317, 0, 0.7147], ["Pd", "4i", 0.2333, 0, 0.1392], ["Sn", "2a", 0, 0, 0], ["Sn", "4i", 0.3566, 0, 0.0273], ["Sn", "4i", 0.3785, 0, 0.452]], "relaxed_in": "r²SCAN", "before_relaxation": {"source": "a guess, made by putting other elements into another crystal's structure, and relaxing or resizing it with learned potentials", "space_group": "C2/m", "cell": {"a": 14.821, "b": 4.677, "c": 11.278, "beta": 129.09}, "sites": [["La", "4i", 0.0653, 0, 0.7248], ["La", "4i", 0.3315, 0, 0.7136], ["Pd", "4i", 0.2344, 0, 0.1407], ["Sn", "2a", 0, 0, 0], ["Sn", "4i", 0.356, 0, 0.0259], ["Sn", "4i", 0.38, 0, 0.4541]]}}, "notes_on_the_results": {"notes": ["The relaxed crystal is itself among the listed phases, one built by analogy with a form of La₄Co₂Sn₅.", "No lower state came from starting with parallel or opposed spins."]}, "run_times": {"relaxation_and_ground_state": ["The learned potential PET-MAD, first guess at the structure, which DFT may not use (11 atoms): 12 s on 4 vCPUs (Intel Xeon).", "r²SCAN single point, 5 runs (11 atoms): from 15 s (120 k-points, light settings) to 29 s (30 k-points, spin-polarised) on 4 vCPUs (AMD EPYC), summing to 1.8 min.", "r²SCAN single point, 9 runs: from 10 s (11 atoms, 120 k-points, spin-polarised, light settings) to 41 s (22 atoms, 72 k-points, spin-polarised, light settings) on 16 vCPUs (AMD EPYC), summing to 3.5 min.", "r²SCAN relaxation (11 atoms, 144 k-points, 5 steps): 17 s on 16 vCPUs (AMD EPYC).", "r²SCAN single point with band energies (11 atoms, 180 k-points, bands at 225 k-points): 26 s on 16 vCPUs (AMD EPYC).", "r²SCAN single point with density of states (11 atoms, 72 k-points, 576-point k-mesh for the density of states): 12 s on 16 vCPUs (AMD EPYC).", "r²SCAN+SOC single point with density of states (11 atoms, 72 k-points, 576-point k-mesh for the density of states): 77 s on 16 vCPUs (AMD EPYC).", "Together these used 99 vCPU-minutes."]}}